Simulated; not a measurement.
{"formula": "ThAgAsO", "space_group": "P4/nmm", "property": "relaxed structure and formation energy", "method": {"name": "r²SCAN", "program": "our DFT code", "known_error": "On compounds other than oxides and halides in our tests, it missed measured formation enthalpies by 0.06 eV per atom and volumes by 1.6% on average. Its competing phases and elements may have used any of our builds. Put on one zero, their energies agreed within 0.13 meV per atom in nine of ten, but about one magnetic run in fifty ended in another state."}, "notes": ["A learned potential took the relaxation's first steps, and DFT finished it. No distortion of lower symmetry was looked for, except any that an order of spins or orbitals brings, so the crystal may be unstable against one.", "The values with spin–orbit coupling rest on a further run, with no atom moved. All the others leave it out. In our tests on ThN and ThTe, the coupling raised the formation energy by 0.01 eV per atom in our DFT code, but by 0.06 and 0.03 in VASP.", "The hull is built from a list of measured and predicted phases of these elements, in the same method. Most of those were relaxed by a learned potential and then loosely by DFT, which in a few left the potential's cell as it was.", "In our tests the cohesive energies of 22 transition metals missed by 0.4 eV per atom on average, and a compound carries its elements' errors in proportion.", "In our tests the cohesive energies of Th to Cm missed by up to 1 eV per atom.", "The formation energy is relative to fcc Th, fcc Ag, black As (not its usual form) and O₂ molecules.", "Our list of phases has no other structure of this formula, so none was compared.", "Thorium has no stable isotope, so this crystal is radioactive.", "Its two gaps alone don't show whether spin–orbit coupling has inverted the bands.", "r²SCAN puts Cu's and Ag's filled d levels too high, so such a compound's gap is typically 0.6 to 1.1 eV too narrow, and can close.", "With spin–orbit coupling a gap in r²SCAN is usually too narrow, unless the bands are inverted, so it needn't be nearer the real one than the gap without."], "caution": "Some of these results are doubtful; see the notes after them.", "values": {"formation_energy_eV_per_atom": -2.048, "energy_above_hull_meV_per_atom": 0, "cohesive_energy_eV_per_atom": 5.68, "band_gap_eV": 0.21, "gap_is_direct": false, "least_direct_gap_eV": 0.47, "density_g_per_cm3": 9.75, "volume_Å3_per_atom": 18.34, "magnetic_order": "none", "formation_energy_with_spin_orbit_eV_per_atom": -2.046, "band_gap_with_spin_orbit_eV": 0.07, "least_direct_gap_with_spin_orbit_eV": 0.33, "dimensions_of_bonding": 3, "is_polar": false, "nearest_neighbours_Å": {"Th–O": 2.42, "Ag–As": 2.74}, "neighbours": {"Th": "4 O at 2.42 Å and 4 As at 3.14 Å [1 more As at 4.00 Å]", "Ag": "4 As at 2.74 Å and 4 Ag at 2.85 Å [AgAs₄ tetrahedron, angles 94 to 118°]", "As": "4 Ag at 2.74 Å and 4 Th at 3.14 Å", "O": "4 Th at 2.42 Å"}, "shortest_distances_of_other_pairs_Å": {"Th–Ag": 3.77, "Th–Th": 3.91}, "lowest_mixture_of_other_formulas": [{"formula": "ThAs2", "space_group": "Pnma", "share_of_atoms": 0.375, "formation_energy_eV_per_atom": -1.222, "structure_is_by_analogy": true}, {"formula": "ThO2", "space_group": "Fm-3m", "share_of_atoms": 0.375, "formation_energy_eV_per_atom": -4.194, "structure_is_from": "the Materials Project"}, {"formula": "Ag", "share_of_atoms": 0.25}], "energy_above_that_mixture_meV_per_atom": -16}, "structure": {"origin_choice": 2, "cell": {"a": 4.025, "c": 9.055}, "sites": [["Th", "2c", 0.25, 0.25, 0.3523], ["Ag", "2a", 0.75, 0.25, 0], ["As", "2c", 0.25, 0.25, 0.7941], ["O", "2b", 0.75, 0.25, 0.5]], "relaxed_in": "r²SCAN", "before_relaxation": {"source": "a calculated one from the Open Quantum Materials Database", "space_group": "P4/nmm", "origin_choice": 2, "cell": {"a": 4.061, "c": 9.048}, "sites": [["Th", "2c", 0.25, 0.25, 0.3492], ["Ag", "2a", 0.75, 0.25, 0], ["As", "2c", 0.25, 0.25, 0.7944], ["O", "2b", 0.75, 0.25, 0.5]]}}, "notes_on_the_results": {"notes": ["With a gap as narrow as this crystal's, r²SCAN can put the wrong valley lowest, as it does in Ge.", "Through its 4 As and 4 O, Th shares faces with 4 Th, edges with 4 Th and 4 Ag, and corners with 4 Th and 8 Ag. Through its 4 As, Ag shares edges with 4 Th and 4 Ag, and corners with 8 Th and 4 Ag (Ag–As–Ag 94°).", "The relaxed crystal is itself among the listed phases, one from OQMD.", "No moments survive from a start with parallel spins.", "The band gap is indirect, from Γ to Z. The least direct gap lies at a point near k = (0, 0, 0.09). Here k is in the reciprocal axes of the conventional cell."]}, "run_times": {"relaxation_and_ground_state": ["The learned potential PET-MAD, first guess at the structure, which DFT may not use (8 atoms): 11 s on 4 vCPUs (Intel Xeon).", "Our DFT code, r²SCAN single point, 5 runs (8 atoms): from 7 s (72 k-points, light settings) to 16 s (64 k-points, spin-polarised) on 4 vCPUs (Intel Xeon), summing to 63 s.", "Our DFT code, r²SCAN relaxation (8 atoms, 128 k-points, 6 steps): 21 s on 4 vCPUs (Intel Xeon).", "Our DFT code, r²SCAN single point with band energies, 5 runs (8 atoms, 144 k-points): from 8 s (bands at 5 k-points) to 18 s (bands at 104 k-points) on 4 vCPUs (Intel Xeon), summing to 60 s.", "Our DFT code, r²SCAN+SOC single point with band energies (8 atoms, 72 k-points, bands at 13 k-points): 34 s on 4 vCPUs (Intel Xeon).", "Our DFT code, r²SCAN+SOC single point with band energies (8 atoms, 72 k-points, with a search for the band edges over many further k-points): 23 s on 16 vCPUs (Intel Xeon).", "Together these used 19 vCPU-minutes."]}}